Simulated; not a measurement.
{"formula": "SrC2", "space_group": "I4/mmm", "property": "relaxed structure and ground state", "method": {"name": "RPBE", "program": "dft", "in_general": "The crystal is relaxed with density functional theory in a plane-wave PAW code, using RPBE, a GGA functional, with spin. DFT starts from a learned potential's guess (PET-MAD or PET-OMat) where that lies near the starting structure, and from the starting structure too where the guess goes far. A few collinear magnetic orders are tried wherever a moment survives, and the relaxation keeps the starting symmetry unless such an order lowers it. All this is at 0 K, for perfectly ordered crystals, without zero-point energy, spin–orbit coupling, a Hubbard U or long-range dispersion forces."}, "values": {"volume_Å3_per_atom": 20.15, "density_g_per_cm3": 3.07, "formation_energy_eV_per_atom": -0.007, "band_gap_eV": 1.93, "least_direct_gap_eV": 2.66, "magnetic_order": "none"}, "structure": {"cell": {"a": 4.196, "c": 6.866}, "sites": [["Sr", "2a", 0, 0, 0], ["C", "4e", 0, 0, 0.4078]], "relaxed_in": "RPBE", "starting_structure": "a calculated one from the Materials Project", "before_relaxation": {"space_group": "I4/mmm", "cell": {"a": 4.098, "c": 6.813}, "sites": [["Sr", "2a", 0, 0, 0], ["C", "4e", 0, 0, 0.4079]]}}, "notes_on_the_results": {"notes": ["Relaxed SrC₂: space group I4/mmm, 3 atoms in the primitive cell, 20.15 Å³ per atom, 3.07 g/cm³", "Neighbours: Sr has 10 C (2 at 2.80 and 8 at 3.03 Å). C has 1 C at 1.27 Å and 5 Sr (1 at 2.80 and 4 at 3.03 Å).", "Formation energy: −0.007 eV per atom, from fcc Sr (space group Fm-3m, ferromagnetic in RPBE, unlike the real metal) and graphite (space group P6_3/mmc).", "Magnetism: no moments survive from a start with parallel spins.", "Band gap (RPBE): 1.93 eV, indirect, from a point near k = (0, 0, 0.75) to the zone-boundary point k = (0.5, 0.5, 0). The least direct gap is 2.66 eV, at the zone-boundary point k = (0.5, 0.5, 0). Here k is in the reciprocal axes of the conventional cell."]}, "run_times": {"this_calculation": ["RPBE single point, 2 runs (3 atoms): 3 s (600 k-points) and 5 s (144 k-points, spin-polarised) on 4 vCPUs (Intel Xeon).", "RPBE relaxation (3 atoms, 144 k-points, 5 steps): 6 s on 4 vCPUs (Intel Xeon).", "RPBE single point with band energies, 2 runs (3 atoms, 144 k-points): 2 s (bands at 91 k-points) and 3 s (bands at 10 k-points) on 4 vCPUs (Intel Xeon).", "Together these used 76 vCPU-seconds."]}}